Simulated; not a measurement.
{"material": "amorphous SiO₂/largely crystalline HfO₂ with an oxide layer of Tb, at 10.9×10¹⁴ cations/cm²", "family": "thinner and thicker dipole layers between amorphous silica and largely crystalline hafnia", "design": {"dopant": "Tb", "codopant": null, "share": 50, "cations": 12}, "added_cations_1e14_per_cm2": {"Tb": 10.88}, "method": "Learned potentials made this structure. NEP89 quenched the two films, and PET-MAD relaxed them, and then, with every mass set to 25 u, melted the middle of the stack at 5000 K, held it at 3200 K for 4.5 ps, cooled it to 1400 K in 9 ps and then to 100 K, and relaxed it. r²SCAN in our DFT code at 500 eV (PAW, Γ point, dipole correction) then relaxed it for up to 12 steps, towards 0.12 eV/Å. Atoms tagged 0 stayed where the potentials put them, and those tagged 2 moved as one body. The undoped stacks' and crystalline oxides' values were calculated beforehand in our DFT code, with the same PAW files. A threshold shift is the vacuum step of a blank, which is the same stack with a layer of HfO₂, less this stack's. The learned potential is poor for open 4f shells, so it melted Y in place of Tb, and only the DFT relaxation tells the two apart. There Tb is trivalent, with its 4f electrons held in the core, so their levels are left out of the gap. The blank's layer has as many cations as this one. What HSE06 adds to the blank is taken from a blank with eight. No cell was tested for whether bonds still join the silica to the hafnia.", "check_against_measurements": "At this dose the method failed its check. With La, Al and Y, mean shifts from the blank were 0.37 V off, where predicting no shift gives 0.29, though the three came out in the measured order. From the stack with no layer, which wasn't the check's zero, they were 0.20 V off. The measured values were interpolated or scaled from other doses, and the other elements and quantities are unchecked at this one. No measured shift was compared for Tb.", "limits": "There is no silicon channel, gate metal or fixed charge, and the layer was put at the interface by hand. The potentials have no explicit long-range electrostatics. PET-MAD's energies favour large dipoles more than r²SCAN's do, so it probably exaggerates differences between layers. The slab's free faces can set its gap. The melt's height is fixed by an assumed volume for each oxide, which the added thickness mostly repeats.", "note": "This is one small glass. Its step scatters from glass to glass by 0.6 to 1.2 V, depending on the layer, so only the mean of many is a prediction. A state's shares are as our DFT code divides it among the atoms, and another division would give other shares.", "caution": "Some of these results are doubtful; see the notes after them.", "zero_of_the_shifts": "The blank only adds HfO₂ to HfO₂, which should shift nothing, yet its vacuum step lies 0.41 ± 0.05 V from that of the stack with no layer, for an unknown cause. So the zero of these shifts is unsure by about that much, and those from the blank were mostly more negative than the measured ones.", "threshold_shift_of_all_cells_V": {"mean": -0.633, "standard_error": 0.089, "cells": 128, "mean_from_the_stack_with_no_layer": -0.223}, "r2SCAN": {"vacuum_step_hafnia_less_silica_eV": -2.05, "slab_gap_eV": 3.881, "highest_filled_state_shares": {"O": 0.95, "Si": 0.02, "Hf": 0.0, "Tb": 0.02}, "lowest_empty_state_shares": {"O": 0.4, "Si": 0.0, "Hf": 0.58, "Tb": 0.01}, "threshold_shift_V": 0.612, "largest_force_left_eV_per_angstrom": 0.358, "dopants": {"Tb": {"effective_coordination_number": 5.48, "oxygen_bond_angstrom": 2.274, "share_of_its_oxygens_on_Si": 0.45, "share_of_its_oxygens_on_Hf": 0.47}}, "Si_O_Si_bridges": 40, "oxygens_on_one_Si": 17, "O_O_bonds": 0}, "structure_from_the_learned_potentials": {"cell_angstrom": [10.5, 10.5, 31.0], "elements": "O Si Si O O Si Si O O Si O O O O O O Si Si O O O O O Si O O O O O Si O O Si Si Si O O O O O Si O Si O O Si O Si O O O O O O Si Si Si O Si O Si O O O O O Si Si Si O O O O O Hf O O O O O Hf O Hf O Hf O O O O Hf O O O O O Hf O Hf Hf O Hf O O Hf Hf O O O O Hf O O Hf O O Hf Hf O Hf Hf O Hf Hf O O O Hf O O O O Hf O Hf O O Hf Hf O O O O O O O O O O O Tb Tb Tb Tb O O Tb O O Tb O Tb O Tb Tb Tb O O O O Tb O O Tb O", "tags": "100010010110110111110011000011111010011100101100100110011100101100100111222212212121221211222221122221211212112212211212111111212112211222111111111111111111111111111111111111", "positions_angstrom": [[4.253, 2.796, 12.966], [0.858, 0.258, 6.762], [0.683, 7.931, 6.414], [0.767, 7.976, 8.044], [6.542, 1.218, 17.383], [5.648, 7.048, 6.669], [1.409, 3.101, 6.827], [5.264, 4.179, 15.167], [6.904, 7.275, 5.616], [3.581, 1.468, 12.105], [9.18, 9.037, 12.937], [8.52, 2.298, 8.289], [5.312, 1.547, 15.026], [4.718, 0.426, 11.59], [2.857, 6.079, 8.134], [2.578, 0.835, 13.154], [6.447, 4.831, 16.11], [5.63, 0.463, 16.194], [9.953, 6.948, 11.061], [1.717, 8.534, 10.383], [10.346, 3.455, 6.569], [1.143, 9.414, 5.88], [2.935, 3.038, 15.19], [10.446, 8.422, 13.75], [4.306, 6.373, 6.013], [8.108, 4.556, 7.068], [7.948, 8.412, 7.701], [8.141, 2.042, 5.816], [7.229, 0.012, 11.914], [7.583, 2.536, 9.607], [9.132, 4.632, 11.825], [2.075, 6.14, 10.872], [5.465, 6.655, 11.74], [8.178, 8.204, 6.08], [6.096, 0.237, 10.764], [1.36, 10.481, 8.285], [1.685, 6.778, 5.886], [2.808, 1.901, 10.731], [6.244, 9.492, 9.69], [5.554, 8.137, 12.366], [8.206, 0.493, 6.37], [6.148, 6.028, 7.817], [10.407, 3.631, 12.163], [6.993, 0.261, 7.465], [6.73, 6.435, 16.057], [1.027, 7.328, 11.243], [1.627, 2.932, 8.414], [8.802, 3.104, 6.893], [10.076, 9.738, 9.899], [5.395, 8.51, 7.398], [6.852, 3.969, 9.319], [8.587, 2.274, 10.807], [4.652, 6.532, 10.268], [9.749, 0.4, 6.884], [2.838, 5.842, 6.54], [2.131, 3.138, 9.946], [8.638, 5.939, 10.968], [7.144, 6.324, 11.559], [6.639, 9.308, 8.133], [1.596, 1.596, 6.194], [4.455, 2.834, 14.611], [2.412, 4.269, 6.254], [4.59, 5.76, 12.761], [6.317, 1.545, 9.847], [9.667, 7.594, 5.891], [8.064, 9.692, 5.375], [3.278, 5.833, 9.736], [0.899, 9.18, 9.135], [7.376, 5.182, 8.385], [8.463, 5.903, 9.347], [0.845, 3.589, 10.828], [3.332, 4.228, 9.892], [4.628, 6.508, 23.814], [4.298, 8.258, 25.624], [3.149, 10.008, 25.199], [7.107, 4.758, 25.578], [8.469, 8.153, 21.498], [9.551, 8.261, 25.622], [7.15, 10.012, 23.619], [8.512, 8.266, 17.781], [0.486, 1.258, 24.092], [0.938, 6.489, 19.885], [5.742, 4.758, 24.1], [9.034, 0.414, 17.29], [3.152, 3.008, 25.196], [1.855, 4.764, 25.575], [8.527, 4.698, 21.539], [7.155, 6.502, 23.617], [6.045, 8.443, 18.292], [7.477, 9.929, 21.571], [4.626, 3.008, 23.805], [4.624, 10.011, 23.814], [9.877, 6.512, 23.809], [1.853, 1.258, 25.565], [9.55, 4.764, 25.625], [2.162, 9.96, 21.519], [3.288, 8.132, 21.452], [8.406, 6.509, 25.202], [5.74, 1.26, 24.103], [9.548, 1.254, 25.62], [8.404, 3.009, 25.207], [8.728, 10.144, 19.816], [1.9, 3.012, 23.612], [2.181, 3.03, 21.406], [4.673, 4.478, 19.458], [7.156, 3.009, 23.62], [3.291, 1.283, 21.836], [9.876, 3.012, 23.816], [0.764, 1.303, 21.944], [10.029, 1.252, 20.306], [9.87, 10.008, 23.804], [7.109, 8.258, 25.57], [7.042, 6.772, 18.069], [1.9, 10.006, 23.611], [1.904, 6.508, 23.612], [7.362, 3.062, 21.519], [7.28, 6.378, 21.444], [4.295, 1.263, 25.624], [4.799, 8.358, 20.006], [3.152, 6.507, 25.2], [3.307, 4.925, 21.002], [4.786, 1.291, 20.458], [2.065, 6.491, 21.536], [5.773, 6.386, 19.876], [0.872, 4.686, 21.916], [0.789, 8.304, 21.921], [0.491, 4.762, 24.097], [0.917, 10.177, 19.908], [1.857, 8.26, 25.569], [0.911, 2.813, 19.798], [6.013, 2.943, 19.987], [8.404, 10.008, 25.201], [7.106, 1.263, 25.579], [7.422, 10.003, 18.204], [5.983, 8.296, 21.857], [4.297, 4.754, 25.619], [0.49, 8.262, 24.094], [5.738, 8.26, 24.1], [0.901, 8.372, 17.768], [8.556, 1.307, 21.708], [6.045, 4.731, 21.992], [0.241, 4.855, 17.716], [1.547, 0.929, 16.906], [6.031, 1.27, 22.033], [3.515, 2.689, 19.714], [0.522, 9.742, 14.547], [10.293, 2.127, 12.826], [3.309, 4.664, 18.05], [7.893, 4.12, 15.857], [9.399, 0.434, 11.498], [7.01, 9.028, 13.512], [1.975, 6.404, 17.733], [10.234, 5.081, 15.406], [3.636, 10.152, 19.927], [1.117, 7.676, 12.853], [10.041, 4.703, 19.893], [6.143, 4.754, 17.769], [8.415, 6.327, 19.55], [8.572, 2.514, 17.192], [9.863, 7.435, 14.924], [1.174, 1.428, 14.625], [3.46, 7.744, 18.676], [2.563, 9.855, 17.989], [2.774, 5.204, 13.743], [1.776, 3.059, 17.462], [6.184, 10.23, 19.972], [4.312, 10.405, 16.88], [10.47, 2.913, 15.969], [6.676, 9.853, 15.603], [10.033, 8.231, 19.87], [1.821, 5.835, 15.571], [8.831, 2.737, 19.433], [10.028, 9.198, 16.451], [0.703, 4.469, 13.374]]}, "structure_after_r2SCAN": {"cell_angstrom": [10.5, 10.5, 31.0], "elements": "O Si Si O O Si Si O O Si O O O O O O Si Si O O O O O Si O O O O O Si O O Si Si Si O O O O O Si O Si O O Si O Si O O O O O O Si Si Si O Si O Si O O O O O Si Si Si O O O O O Hf O O O O O Hf O Hf O Hf O O O O Hf O O O O O Hf O Hf Hf O Hf O O Hf Hf O O O O Hf O O Hf O O Hf Hf O Hf Hf O Hf Hf O O O Hf O O O O Hf O Hf O O Hf Hf O O O O O O O O O O O Tb Tb Tb Tb O O Tb O O Tb O Tb O Tb Tb Tb O O O O Tb O O Tb O", "tags": "100010010110110111110011000011111010011100101100100110011100101100100111222212212121221211222221122221211212112212211212111111212112211222111111111111111111111111111111111111", "positions_angstrom": [[4.164, 2.837, 12.704], [0.858, 0.258, 6.762], [0.683, 7.931, 6.414], [0.767, 7.976, 8.044], [6.497, 1.232, 17.048], [5.648, 7.048, 6.669], [1.409, 3.101, 6.827], [5.408, 4.167, 14.784], [6.904, 7.275, 5.616], [3.581, 1.414, 11.946], [9.107, 8.615, 12.592], [8.52, 2.298, 8.289], [5.564, 1.58, 14.562], [4.723, 0.446, 11.372], [2.857, 6.079, 8.134], [2.739, 0.678, 13.056], [6.656, 4.892, 15.532], [5.732, 0.496, 15.756], [10.135, 6.875, 10.816], [1.831, 8.525, 10.287], [10.346, 3.455, 6.569], [1.143, 9.414, 5.88], [3.125, 2.854, 15.054], [10.428, 8.339, 13.469], [4.306, 6.373, 6.013], [8.108, 4.556, 7.068], [7.948, 8.412, 7.701], [8.141, 2.042, 5.816], [7.203, -0.125, 12.058], [7.738, 2.624, 9.666], [9.091, 4.756, 11.826], [2.265, 6.136, 10.883], [5.533, 6.694, 11.567], [8.178, 8.204, 6.08], [6.191, 0.156, 10.819], [1.36, 10.481, 8.285], [1.685, 6.778, 5.886], [2.68, 1.848, 10.668], [6.322, 9.465, 9.703], [5.425, 8.146, 12.246], [8.206, 0.493, 6.37], [6.148, 6.028, 7.817], [10.192, 3.471, 11.883], [6.993, 0.261, 7.465], [6.867, 6.519, 15.441], [1.154, 7.31, 11.109], [1.627, 2.932, 8.414], [8.802, 3.104, 6.893], [10.099, 9.69, 9.94], [5.395, 8.51, 7.398], [6.852, 3.969, 9.319], [8.88, 2.514, 10.821], [4.766, 6.527, 10.088], [9.749, 0.4, 6.884], [2.838, 5.842, 6.54], [2.112, 3.143, 9.91], [8.714, 6.039, 10.9], [7.254, 6.564, 11.508], [6.639, 9.308, 8.133], [1.596, 1.596, 6.194], [4.572, 2.825, 14.314], [2.412, 4.269, 6.254], [4.799, 5.64, 12.515], [6.668, 1.49, 10.038], [9.667, 7.594, 5.891], [8.064, 9.692, 5.375], [3.386, 5.79, 9.663], [0.899, 9.18, 9.135], [7.376, 5.182, 8.385], [8.464, 5.921, 9.304], [0.796, 3.662, 10.674], [3.373, 4.188, 9.898], [5.002, 6.483, 23.237], [4.672, 8.232, 25.048], [3.524, 9.983, 24.622], [7.481, 4.733, 25.001], [8.796, 8.139, 20.941], [9.925, 8.236, 25.045], [7.524, 9.986, 23.042], [8.737, 8.32, 17.256], [0.86, 1.233, 23.515], [1.276, 6.482, 19.353], [6.117, 4.732, 23.523], [9.055, 0.57, 16.745], [3.527, 2.982, 24.619], [2.229, 4.738, 24.998], [8.857, 4.714, 21.036], [7.53, 6.477, 23.04], [6.24, 8.402, 17.716], [7.82, 9.91, 20.996], [5.0, 2.983, 23.229], [4.998, 9.986, 23.237], [10.251, 6.486, 23.232], [2.227, 1.233, 24.988], [9.924, 4.738, 25.048], [2.496, 9.946, 20.965], [3.635, 8.124, 20.951], [8.78, 6.483, 24.625], [6.115, 1.235, 23.526], [9.922, 1.229, 25.043], [8.778, 2.984, 24.63], [9.032, 10.161, 19.235], [2.274, 2.987, 23.035], [2.528, 3.008, 20.845], [4.98, 4.472, 18.902], [7.53, 2.984, 23.044], [3.652, 1.285, 21.266], [10.25, 2.987, 23.24], [1.119, 1.272, 21.381], [10.327, 1.226, 19.779], [10.244, 9.983, 23.227], [7.483, 8.233, 24.994], [7.332, 6.806, 17.51], [2.274, 9.98, 23.034], [2.279, 6.482, 23.035], [7.718, 3.05, 20.926], [7.605, 6.363, 20.877], [4.669, 1.238, 25.047], [5.107, 8.328, 19.487], [3.526, 6.482, 24.623], [3.647, 4.894, 20.455], [5.126, 1.282, 19.866], [2.419, 6.487, 20.964], [6.089, 6.371, 19.311], [1.23, 4.668, 21.361], [1.137, 8.288, 21.359], [0.865, 4.737, 23.52], [1.228, 10.161, 19.376], [2.231, 8.235, 24.992], [1.2, 2.791, 19.278], [6.328, 2.951, 19.418], [8.778, 9.982, 24.624], [7.48, 1.237, 25.002], [7.577, 10.003, 17.624], [6.323, 8.252, 21.306], [4.671, 4.729, 25.042], [0.864, 8.237, 23.517], [6.112, 8.234, 23.523], [1.136, 8.333, 17.28], [8.914, 1.266, 21.206], [6.383, 4.707, 21.411], [0.58, 4.898, 17.256], [1.48, 0.703, 16.452], [6.384, 1.259, 21.436], [3.812, 2.662, 19.123], [0.31, 9.873, 13.939], [10.251, 2.001, 12.673], [3.608, 4.679, 17.537], [8.106, 4.214, 15.254], [9.336, 0.286, 11.571], [7.067, 8.561, 13.476], [2.263, 6.401, 17.122], [10.403, 5.074, 14.988], [3.957, 10.131, 19.398], [1.192, 7.605, 12.71], [10.38, 4.718, 19.41], [6.503, 4.773, 17.21], [8.718, 6.312, 18.974], [8.594, 2.645, 16.798], [10.042, 7.47, 14.771], [1.218, 1.502, 14.293], [3.707, 7.714, 18.224], [2.776, 9.794, 17.53], [2.799, 5.125, 13.114], [1.993, 3.049, 17.057], [6.479, 10.16, 19.442], [4.347, 10.408, 16.234], [10.569, 2.921, 15.762], [6.834, 9.848, 15.359], [10.338, 8.203, 19.291], [2.043, 5.765, 15.005], [9.075, 2.768, 19.033], [10.318, 9.458, 16.061], [0.699, 4.206, 13.117]]}, "notes_on_the_results": {"known_limit": "Where our DFT code holds a lanthanide's 4f shell in the core, it uses pslibrary's PAW files with an added f projector. That projector was set by agreement with VASP, so a repeat in VASP isn't wholly independent. "}, "run_times": ["melt and quench of 2 cells with the learned potential PET-MAD, 64 runs (174 atoms): 2,714 to 5,619 s each on 4 vCPUs (AMD EPYC, Intel Xeon).", "r²SCAN relaxation in our DFT code, 128 runs (174 atoms): 144 to 793 s each on 16 vCPUs (AMD EPYC, Intel Xeon).", "HSE06 single point in our DFT code, 4 runs (174 atoms): 538 to 1,112 s each on 16 vCPUs (AMD EPYC, Intel Xeon)."]}